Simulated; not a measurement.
{"formula": "YbAl2", "space_group": "Fd-3m", "property": "relaxed structure and ground state", "method": {"name": "vdW-DF3-opt2", "program": "VASP 6.6.1", "in_general": "The crystal is relaxed with density functional theory in VASP, a plane-wave PAW code, using vdW-DF3-opt2, a nonlocal van der Waals functional, with spin. DFT starts from a learned potential's guess (PET-MAD or PET-OMat) where that lies near the starting structure, and from the starting structure too where the guess goes far. A few collinear magnetic orders are tried wherever a moment survives, and the relaxation keeps the starting symmetry unless such an order lowers it. All this is at 0 K, for perfectly ordered crystals, without zero-point energy, spin–orbit coupling or a Hubbard U. VASP gives the energies, forces and stresses, and our own optimiser moves the atoms and the cell, with the stress corrected for the finite cutoff."}, "notes": ["Yb's 4f electrons are in the valence. Functionals often place such levels poorly, and we haven't tested vdW-DF3-opt2 on them."], "values": {"volume_Å3_per_atom": 19.93, "density_g_per_cm3": 6.3, "formation_energy_eV_per_atom": -0.443, "band_gap_eV": 0.0, "magnetic_order": "none"}, "structure": {"origin_choice": 2, "cell": {"a": 7.821}, "sites": [["Yb", "8a", 0.125, 0.125, 0.125], ["Al", "16d", 0.5, 0.5, 0.5]], "relaxed_in": "vdW-DF3-opt2", "starting_structure": "a calculated one from the Materials Project", "before_relaxation": {"space_group": "Fd-3m", "origin_choice": 2, "cell": {"a": 7.973}, "sites": [["Yb", "8a", 0.125, 0.125, 0.125], ["Al", "16d", 0.5, 0.5, 0.5]]}}, "notes_on_the_results": {"notes": ["Relaxed YbAl₂: space group Fd-3m, 6 atoms in the primitive cell, 19.93 Å³ per atom, 6.30 g/cm³", "Neighbours: Yb has 12 Al at 3.24 Å and 4 Yb at 3.39 Å. Al has 6 Al at 2.77 Å and 6 Yb at 3.24 Å [icosahedron].", "Formation energy: −0.443 eV per atom, from fcc Yb (space group Fm-3m) and fcc Al (space group Fm-3m).", "Magnetism: no moments. No lower state came from starting with parallel spins.", "Band gap (vdW-DF3-opt2): none, so it is a metal. The density of states at the Fermi level, averaged over about 0.1 eV, is 0.91 per eV per atom."]}, "run_times": {"this_calculation": ["VASP, vdW-DF3-opt2 single point, 4 runs (6 atoms): from 24 s (6×6×6 k-mesh, light settings) to 57 s (6×6×6 k-mesh, spin-polarised, light settings) on 16 vCPUs, summing to 2.4 min.", "The learned potential PET-OMat, finite-difference Hessian to precondition DFT's relaxation (6 atoms): 9 s on 4 vCPUs (AMD EPYC).", "VASP, vdW-DF3-opt2 relaxation (6 atoms, 6×6×6 k-mesh, 5 steps): 2.4 min on 16 vCPUs (AMD EPYC).", "VASP, vdW-DF3-opt2 single point with band energies (6 atoms, 7×7×7 k-mesh, bands at 45 k-points): 4.3 min on 16 vCPUs (AMD EPYC).", "Together these used 2.5 vCPU-hours."]}}